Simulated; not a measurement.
{"formula": "Sr2RuNbO6", "space_group": "I4/m", "property": "orbital make-up of the electronic states", "method": {"name": "r²SCAN, with Löwdin's projections of the states", "program": "our DFT code", "known_error": "In our tests on 61 crystals, our DFT code and VASP agreed within 0.05 eV on a centre and 1 point on a share nine times in ten, but another choice of orbitals often changes a share by 10 to 60% of itself, and typically moves a centre by 0.1 eV, or by 0.3 for an early metal's d and 0.7 for a metal's p."}, "notes": ["Our DFT code projects the states on free atoms' orbitals, made orthogonal by Löwdin's method, and our own script averages over energy, so counts and shares are approximate.", "A shell's centre is the mean energy of the middle 80% of its filled states, over all its element's atoms, and its marks are the means around their 10% and 90% points. Its count includes its share of the bonds, so a formally empty shell has one too.", "What a shell has below the lowest energy that is counted, as in the 2s bands of N, O and F, is left out, so its count can be short.", "Energies are from the Fermi level, and states are counted down to −12 eV. A shell may have gaps between its marks, so its centre is a mean and needn't be a level. Weight in a distant band can pull a mark far out, and the centre too.", "Densities of states are of both spins, and are converged to about 5%, except beside narrow peaks and in dips. Those at the Fermi level are averaged over about 0.1 eV, so beside a steep edge they take in its tail.", "The rest of the states lies in shells that aren't named, such as most elements' outer s, or in no orbital, as between the atoms. Most metals' empty p shells aren't projected on, so their neighbours' counts and shares take in part of that weight.", "The empty d shell of Sr is projected on for the shares, and not for the counts.", "The d shell of Sr is wide enough to take in part of the neighbours' states, so its weight at the Fermi level can be too high.", "The remaining notes are on the crystal's structure and ground state.", "Without a U, r²SCAN can turn an insulating oxide or halide with moments into a metal.", "r²SCAN can give a metal moments that are too large, or that the real one lacks, and can choose the wrong order."], "caution": "The crystal's structure or ground state is in some doubt; see the notes after the results.", "structure": {"cell": {"a": 5.59, "c": 8.038}, "sites": [["Sr", "4d", 0, 0.5, 0.25], ["Ru", "2a", 0, 0, 0], ["Nb", "2b", 0, 0, 0.5], ["O", "4e", 0, 0, 0.2535], ["O", "8h", 0.2185, 0.2851, 0]], "relaxed_in": "r²SCAN", "starting_structure": "a calculated one, made by putting other elements into a structure from the Materials Project or the Crystallography Open Database and relaxing it with the learned potential PET-OMat"}, "values": {"filled_shells": {"Ru 4d": {"electrons_per_atom": 6.2, "centre_eV": -3.16, "lower_mark_eV": -7.0, "upper_mark_eV": -0.3}, "Nb 4d": {"electrons_per_atom": 2.7, "centre_eV": -5.89, "lower_mark_eV": -7.5, "upper_mark_eV": -2.0}, "O 2p": {"electrons_per_atom": 5.0, "centre_eV": -4.81, "lower_mark_eV": -7.0, "upper_mark_eV": -2.9}}, "states_at_the_fermi_level_per_eV_per_atom": 0.27, "mean_states_per_eV_per_atom_in_ranges_from_the_fermi_level": {"−1.5 to 0 eV": 0.31, "−0.3 to 0 eV": 0.28, "0 to 0.3 eV": 0.27, "0 to 1.5 eV": 0.071}, "shares_at_the_fermi_level_percent": {"Ru 4d": 69, "O 2p": 25, "Nb 4d": 3, "Sr 4d": 2, "the rest": 1}, "states_at_the_fermi_level_per_eV_per_atom_of_its_element": {"Sr 4d": 0.024, "Ru 4d": 1.84, "Nb 4d": 0.071, "O 2p": 0.11}}, "ground_state": {"method": "r²SCAN", "program": "our DFT code", "energy_above_hull_meV_per_atom": 7, "magnetic_order": "ferromagnetic"}, "notes_on_the_results": {"notes": ["Within 1.5 eV of the Fermi level the density of states, per eV and atom and averaged over about 0.1 eV, is highest (0.46) at −0.85 eV. It stays above half of that from −1.23 to +0.23 eV. Unaveraged, it is under 0.002, as in a gap or a very light band, from about +0.53 to +1.28 eV.", "The remaining notes are on the crystal's structure and ground state.", "The Ru ions lie on a symmetry axis and, by a rough count from the net moment, may have their d level partly filled. Uniform strains that split it led to no clearly lower state, but no run started from a Jahn–Teller distortion that alternates from ion to ion. So r²SCAN could have missed a gap that needs such a distortion, or an order of the orbitals or charges.", "The ground state leaves out spin–orbit coupling, which is strong on Ru, and can change or remove the moments, and with them the order and any gap."]}, "run_times": {"this_property": ["Our DFT code, r²SCAN single point with density of states, 2 runs (10 atoms, 9×9×9 k-mesh, 16×16×16 k-mesh for the density of states, spin-polarised): 50 to 56 s each on 16 vCPUs (AMD EPYC).", "Of these, the runs added for the analysis of the shells (methods run: r²SCAN) used 15 vCPU-minutes.", "Of these, the runs added for the analysis of the Fermi level (methods run: r²SCAN) used 13 vCPU-minutes.", "A calculation may also rest on runs that weren't added for it."]}}